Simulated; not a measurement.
{"formula": "Ca3AlP3", "space_group": "Pnma", "property": "electric field gradients and quadrupole couplings", "method": {"name": "r²SCAN", "program": "dft", "known_error": "In our tests on 74 crystals, 83 quadrupole couplings of various elements lay typically 10% from the measured ones, and within 25% four times in five, though small ones can be far off."}, "notes": ["The gradients are for atoms at rest. Vzz is the tensor's principal value of largest size. A coupling is the size of eQVzz/h, for the isotope's tabulated quadrupole moment Q (Stone, IAEA, INDC(NDS)-0833, 2021). A site's number counts its element's sites in the structure's order.", "The remaining notes are on the crystal's structure and ground state.", "The gap in r²SCAN is typically 20 to 30% too narrow, by our tests."], "caution": "Some of these results are doubtful; see the notes after them.", "values": {"sites": {"Ca1": {"Vzz_1e21_V_per_m2": 1.88, "asymmetry": 0.38, "isotope": "43Ca", "quadrupole_coupling_size_MHz": 1.86, "highest_NQR_line_MHz": 0.392}, "Ca2": {"Vzz_1e21_V_per_m2": 2.78, "asymmetry": 0.1, "isotope": "43Ca", "quadrupole_coupling_size_MHz": 2.74, "highest_NQR_line_MHz": 0.586}, "Ca3": {"Vzz_1e21_V_per_m2": 1.92, "asymmetry": 0.31, "isotope": "43Ca", "quadrupole_coupling_size_MHz": 1.9, "highest_NQR_line_MHz": 0.403}, "Al": {"Vzz_1e21_V_per_m2": -0.53, "asymmetry": 0.58, "Vzz_axis": "at 20° to its shortest bond (to P)", "isotope": "27Al", "quadrupole_coupling_size_MHz": 1.88, "highest_NQR_line_MHz": 0.533}, "P1": {"Vzz_1e21_V_per_m2": -3.95, "asymmetry": 0.92}, "P2": {"Vzz_1e21_V_per_m2": 5.29, "asymmetry": 0.41}, "P3": {"Vzz_1e21_V_per_m2": 4.06, "asymmetry": 0.02}}}, "structure": {"cell": {"a": 11.985, "b": 4.072, "c": 13.081}, "sites": [["Ca", "4c", 0.0716, 0.25, 0.1043], ["Ca", "4c", 0.2732, 0.25, 0.2902], ["Ca", "4c", 0.3548, 0.25, 0.001], ["Al", "4c", 0.0568, 0.25, 0.7027], ["P", "4c", 0.0414, 0.25, 0.3506], ["P", "4c", 0.0976, 0.25, 0.8822], ["P", "4c", 0.24, 0.25, 0.6271]], "relaxed_in": "r²SCAN", "starting_structure": "a calculated one from the Alexandria database"}, "ground_state": {"method": "r²SCAN", "program": "dft", "energy_above_hull_meV_per_atom": 0, "magnetic_order": "none"}, "notes_on_the_results": {"notes": ["By Löwdin's projections, Al's p orbital along the axis of Vzz holds 0.65 electrons, and the two across it 0.63 each on average. These counts move charge from anions to cations, so they compare only between sites with like neighbours, and to about 0.03 electron. In our tests an imbalance of under 0.2 electron followed the gradient poorly.", "Where the asymmetry is near 1, Vzz's sign and axis say little.", "The remaining notes are on the crystal's structure and ground state.", "Learned potentials relaxed some other structures of this formula and put them higher, and DFT didn't calculate them, so one may still be lower."]}, "run_times": {"this_property": ["r²SCAN single point with electric field gradients (28 atoms, 84 k-points): 11 s on 16 vCPUs (AMD EPYC).", "r²SCAN single point (28 atoms, 84 k-points): 24 s on 16 vCPUs (AMD EPYC).", "Together these used 9.3 vCPU-minutes."]}}